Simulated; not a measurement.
{"property": "capture of carriers at a defect's level", "host": "monoclinic HfO₂", "formula": "HfO2", "space_group": "P2_1/c", "defect": "Ta on a site of Hf next to an interstitial H", "symbol": "Ta_Hf–H_i", "level": "(+1/0)", "series": ["Capture at the levels of Ta_Hf–H_i in monoclinic HfO₂", "Capture at the (+1/0) level of Ta_Hf in monoclinic HfO₂, alone and with a neighbouring defect", "Capture at the (+1/0) level of H_i in monoclinic HfO₂, alone and with a neighbouring defect"], "method": "Every value is calculated by DFT, and not measured, in our plane-wave PAW DFT code. Each is under its method's name: the screened hybrid HSE06; DD-r²SCAN, which is r²SCAN with a share of 1/ε∞ = 0.22 of unscreened exact exchange; the middle-range hybrid HISS; or plain r²SCAN, whose gap is too narrow. The cell has 144 sites, on r²SCAN's lattice, with one mean-value k-point and smooth cutoffs centred on 510 eV (HSE06 and HISS) and 540 eV (DD-r²SCAN and r²SCAN). Each charge's start came from a search of many sites, shapes and spins in r²SCAN and HSE06, on an earlier build. HSE06 relaxed those starts. To find two states that a downhill path joins, one charge's structure is then given the other charge and relaxed. Each method relaxed both states at those spins, and followed each along the line through the minima, with closed shells kept unpolarised. Lower electronic states were searched for at both minima's structures, and not at the other points. The points take a looser SCF tolerance than the default, which moved a test's energy by under 0.2 meV. Where the carrier leaves its orbital on the defect, the difference of the two curves is extended as a straight line. Levels have Kumagai and Oba's correction (Phys. Rev. B 89, 195205), and count from that method's own band edges. The ions beyond the cell are added, as a second vibration that a point charge displaces, to the relaxation energies, Huang–Rhys factors, light, barriers and cross-sections. Cross-sections follow Alkauskas, Yan and Van de Walle (Phys. Rev. B 90, 075202), on each method's anharmonic curves. All take HSE06's electron–phonon coupling with the bands within 26 meV of the edge, uncorrected for the cell's charge, and a point charge's Sommerfeld factor at HSE06's harmonic mean mass. That analysis is by our own code. There is no spin–orbit coupling, dispersion term, vibrational entropy or narrowing of the gap by vibrations.", "lab_check": {"result": "This kind missed most of the marks that were set before it was compared with measurements. Only its levels passed. The figures are HSE06's, mostly for Si, Ge and GaN, and no gate oxide or silicon nitride was checked.", "levels": "Passed in HSE06 and DD-r²SCAN, and missed in the other two. 55 of 57 were found, and missed by 0.13 eV on average (10% of the gap), and by up to 0.67. DD-r²SCAN's missed by 0.13, HISS's by 0.18 and r²SCAN's by 0.28. Differences within a host missed by 0.14 eV, which is 90% of their mean size, though those over 0.2 eV had the right sign in 93% of pairs. The only three in oxides (Ga₂O₃ and ZnO) were all about 0.4 eV too shallow (34 to 71% of their depth). HSE06's gaps of GaN and AlN are 8% too narrow, and the other hybrids' 5 to 16% too wide. Oxides' gaps may be further off.", "relaxation_energies": "Missed. 20 were too large by 0.17 eV on average (53% of the measured mean), as an offset and not a factor, and the other hybrids' were larger still. In GaN about 0.07 eV of that comes from how the measured ones are defined. Changes within a host were good to 28%, and those over 0.1 eV had the right sign in 96% of pairs. Ten phonon energies were 37% too low, largely as they leave out the ions beyond the cell.", "light": "Missed. All 16 energies were too low, by 0.45 eV on average (17%; DD-r²SCAN's missed by 12% and HISS's by 11%) and by up to 1.3 in ZnO, though changes over 0.2 eV within a host all had the right sign. Ten widths in GaN were within 11% on average, but their order was unreliable.", "cross_sections": "Missed badly. 30 of 44 got a value. The 16 that release under three times their relaxation energy were off by a median factor of 10, and by up to 10⁵. The other 14 were off by a median factor of about 6,000, and by up to 10¹⁰ or more, nearly all too low, as were all 7 at attractive centres.", "barriers": "Missed. The cross-sections' own had a value for only 11, which missed by 0.02 eV on average, or as much as their size. Of the 16 classical barriers on the curves, 8 were under 0.1 eV, and the rest were 0.12 to 2.3 eV. So a high barrier or a small cross-section here doesn't show that the real capture is slow."}, "known_error": "A random sample, of 69 levels of 25 defects, was repeated in HSE06 in a cell about twice as large, at one k-point. In gaps over 2 eV the levels moved by 0.3% of the gap on average, the relaxation energies by 1.5% of their mean and the barriers by 5% of theirs. In narrower gaps those were 1.3%, 7% and 27%, the last mostly in a few cases. Cross-sections typically moved under twofold, but at worst by over 10⁵ (in Ge). By the later, fuller set of those repeats, about one in nine distances between the minima, and one in seven Huang–Rhys factors, moved by 10% or more. Searching 26 crossings in all coordinates changed their barriers by about 20% of their mean, and lowered 5 by over 0.1 eV. In a small cell, VASP's HSE06 repeated 172 sums of the two relaxation energies to 0.3% of their mean in the wider gaps, and to 0.5% in the narrower. In one more it ended in another electronic state, and was 55% higher. A barrier that rests on an extended curve is rough. Searching 61 defects again, with three times the random moves, found a lower state at 7 of their 183 stable charges (4%).", "definitions": "Q is the mass-weighted distance along the straight line from the higher charge's minimum (x = 0) to the lower's (x = 1). A charge's relaxation energy is its energy at the other's structure above its own minimum. Its phonon energy is from the cell's curvature along Q about that minimum, and its Huang–Rhys factor counts the phonons in its relaxation. A barrier on the curves is the least classical energy at which the two states meet, with the carrier at its band's edge. Tunnelling or a crossing off the line can make a real activation energy far lower, and a repulsive centre's field adds to it. Marcus's is (released − λ)²/4λ, for the mean relaxation energy λ, where the two are within twofold. A capture is inverted if it releases more than the final charge's relaxation energy. Light's energies are vertical ones, between the level and that band's edge. They're given where they lie in the gap and both charges keep the carrier on the defect, and don't show that it glows. A width is at half height, for a Gaussian. It takes one vibration along the line for all those in the cell, and so is narrower than they would give wherever soft and stiff ones both take part. A cross-section is for direct capture by many phonons alone, into one final structure, and is the coefficient over √(3kT/m), with the density-of-states mass. It leaves out capture through excited or hydrogen-like states, other vibrations, Auger capture and light, so a real one can be far larger. The carrier is taken to be in its band, though many oxides trap holes by themselves. A host's atom between the sites, with an empty site beside it, has sometimes just swung aside by about 1 Å, with its bonds whole. A small v is a vacancy.", "notes_with_values_in_HSE06_unless_they_name_another_method": ["In this host HSE06 traps a hole with no defect, about 0.11 eV from its band's edge. So a defect binds one only by as much as its level is deeper than that.", "Some of these results are doubtful; see the notes after them."], "band_gap_eV": {"HSE06": 5.72, "DD-r²SCAN": 6.58, "HISS": 6.58, "r²SCAN": 4.59}, "level_above_valence_band_eV": {"HSE06": 2.95, "DD-r²SCAN": 3.42, "HISS": 3.68, "r²SCAN": 2.03}, "distance_between_the_minima_u½Å": {"HSE06": 5.25, "DD-r²SCAN": 5.07, "HISS": 5.1, "r²SCAN": 4.9}, "longest_move_of_an_atom_Å": {"HSE06": 1.05, "DD-r²SCAN": 1.05, "HISS": 1.08, "r²SCAN": 0.96}, "part_of_each_relaxation_energy_from_ions_beyond_the_cell_eV": 0.28, "states": [{"charge": 1, "net_spin_μB": 1, "structure_in_HSE06": "One Ta lies on a 7-fold site of Hf, with 7 O at 2.01 to 2.26 Å. One H lies between the sites, with 1 O at 0.97 Å. Those two atoms are 2.92 Å apart.", "relaxation_energy_eV": {"HSE06": 2.2, "DD-r²SCAN": 2.29, "HISS": 2.56, "r²SCAN": 1.82}, "phonon_energy_meV": {"HSE06": 80, "DD-r²SCAN": 87, "HISS": 89, "r²SCAN": 88}, "Huang_Rhys_factor": {"HSE06": 27.0, "DD-r²SCAN": 26.0, "HISS": 29.0, "r²SCAN": 21.0}}, {"charge": 0, "net_spin_μB": 0, "structure_in_HSE06": "One Ta lies on a 7-fold site of Hf, with 1 H at 1.73 Å and 7 O at 1.96 to 2.28 Å. One H lies between the sites, with 1 Ta at 1.73 Å, 6 O at 2.12 to 2.43 Å and 1 Hf at 2.37 Å. Those two atoms are 1.73 Å apart.", "relaxation_is_a_rough_one_from_an_extended_curve_in": "r²SCAN", "relaxation_energy_eV": {"HSE06": 3.21, "DD-r²SCAN": 3.45, "HISS": 3.4, "r²SCAN": 3.15}, "phonon_energy_meV": {"HSE06": 67, "DD-r²SCAN": 71, "HISS": 73, "r²SCAN": 65}, "Huang_Rhys_factor": {"HSE06": 47.0, "DD-r²SCAN": 48.0, "HISS": 46.0, "r²SCAN": 48.0}}], "electron_capture": {"reaction": "Ta_Hf–H_i(+1) + e⁻ → Ta_Hf–H_i(0)", "centre": "attractive", "energy_released_eV": {"HSE06": 2.77, "DD-r²SCAN": 3.16, "HISS": 2.9, "r²SCAN": 2.55}, "barrier_rests_on_an_extended_curve_in": "DD-r²SCAN and r²SCAN", "barrier_on_the_curves_eV": {"DD-r²SCAN": "0.1 to 0.3, by where the extension begins"}, "Marcus's_barrier_eV": {"HSE06": 0.0, "DD-r²SCAN": 0.01, "HISS": 0.0, "r²SCAN": 0.0}, "absorbed_light_that_frees_the_carrier_eV": {"HSE06": 4.97, "DD-r²SCAN": 5.45, "HISS": 5.45, "r²SCAN": 4.37}, "doubts_on_the_cross_section": "An attractive centre often captures much faster through its hydrogen-like states.", "direct_multiphonon_cross_section_at_300_K_cm²": {"HSE06": 3.6e-15, "HISS": 1.9e-16, "r²SCAN": 1e-16}, "its_range_among_the_hybrids_in_decades": 1.3, "in_HSE06": {"coupling_eV_per_u½Å": 0.037, "coupling_taken_at": "Ta_Hf–H_i(0)", "Sommerfeld_factor_at_300_K": 10.0, "coefficient_at_300_K_cm³_per_s": 3.4e-08, "cross_section_cm²": {"150 K": 1.4e-17, "450 K": 1.9e-14}, "its_activation_energy_near_300_K_eV": 0.14}}, "hole_capture": {"reaction": "Ta_Hf–H_i(0) + h⁺ → Ta_Hf–H_i(+1)", "centre": "neutral", "energy_released_eV": {"HSE06": 2.95, "DD-r²SCAN": 3.42, "HISS": 3.68, "r²SCAN": 2.03}, "barrier_rests_on_an_extended_curve_in": "r²SCAN", "barrier_on_the_curves_eV": {"r²SCAN": 0.02}, "Marcus's_barrier_eV": {"HSE06": 0.01, "DD-r²SCAN": 0.03, "HISS": 0.04, "r²SCAN": 0.02}, "emitted_light_eV": {"HSE06": 0.75, "DD-r²SCAN": 1.13, "HISS": 1.12, "r²SCAN": 0.21}, "its_width_at_0_K_eV": {"HSE06": 0.52, "DD-r²SCAN": 0.54, "HISS": 0.56}, "doubts_on_the_cross_section": "In HSE06, DD-r²SCAN and HISS the curves cross close to the minimum at which the coupling was taken, where a coupling that is linear in the move vanishes, so the cross-section may be off tenfold or more, mostly by being too small.", "direct_multiphonon_cross_section_at_300_K_cm²": {"HSE06": 1e-17, "DD-r²SCAN": 2.4e-19, "HISS": 4.7e-19}, "its_range_among_the_hybrids_in_decades": 1.6, "in_HSE06": {"coupling_eV_per_u½Å": 0.036, "coupling_taken_at": "Ta_Hf–H_i(0)", "Sommerfeld_factor_at_300_K": 1.0, "coefficient_at_300_K_cm³_per_s": 6.9e-11, "cross_section_cm²": {"150 K": 1.1e-17, "450 K": 1.4e-17}, "its_activation_energy_near_300_K_eV": 0.01}}, "agreement_between_methods": {"the_level_lies": {"in the gap's upper half": "HSE06, DD-r²SCAN and HISS", "in the gap's lower half": "r²SCAN"}, "the_lower_barrier_on_the_curves_is": {"the electron's": "HSE06 and HISS", "the hole's": "r²SCAN"}, "the_electron's_capture_is": {"not inverted": "HSE06, DD-r²SCAN, HISS and r²SCAN"}, "the_hole's_capture_is": {"inverted": "HSE06, DD-r²SCAN, HISS and r²SCAN"}, "range_of_λ_among_the_hybrids_as_percent_of_its_mean": 9}, "atoms_in_HSE06": {"orbital_that_takes_the_carrier": "By Löwdin's projections at x = 0.44 and one k-point, which can make like atoms differ, it has 36% on Ta1 (mostly d), 23% on H1 (mostly s) and 12% on O1 (mostly p), and 2% on the half of the atoms that is furthest from the defect.", "bonds_and_near_distances_that_change_most_Å_from_+1_to_0": ["O1–H1 0.975 → 2.177", "Ta1–H1 2.921 → 1.730", "Hf1–H1 2.369 → 2.923", "Hf2–H1 2.608 → 2.368", "Hf3–O1 2.287 → 2.120", "O11–Hf2 2.120 → 2.278"], "columns": "atom | place at x = 0, in Å from the defect's middle | move to x = 1, in Å | moments at x = 0 and 1, in μB | Bader charges likewise", "nearest_atoms": ["Ta1 | -0.58 -0.12 1.33 | 0.07 0.01 -0.13 | 0.71 0.00 | 2.67 2.92", "H1 | 0.58 0.12 -1.33 | -0.37 -0.17 0.97 | 0.01 0.00 | 0.60 -0.39", "O1 | 0.96 -0.61 -1.86 | 0.19 -0.28 -0.28 | 0.01 0.00 | -1.33 -1.35", "O2 | 1.57 1.79 -1.03 | 0.01 0.05 -0.01 | 0.00 0.00 | -1.37 -1.36", "O3 | 1.06 1.01 1.58 | 0.03 -0.05 -0.03 | 0.01 0.00 | -1.34 -1.32", "O4 | 0.53 -1.64 0.62 | -0.06 -0.17 0.17 | 0.02 0.00 | -1.34 -1.32", "O5 | 0.16 -0.77 3.17 | 0.00 0.04 -0.04 | 0.02 0.00 | -1.34 -1.34", "O6 | -2.13 -1.22 2.27 | 0.02 0.02 -0.04 | 0.01 0.00 | -1.39 -1.39", "O7 | -1.18 1.37 -0.13 | -0.13 0.02 0.07 | 0.04 0.00 | -1.41 -1.37", "O8 | -1.65 1.43 2.50 | 0.01 0.00 -0.02 | 0.02 0.00 | -1.40 -1.40", "O9 | -1.74 -1.15 -0.32 | -0.04 0.00 0.02 | 0.02 0.00 | -1.40 -1.39", "O10 | -0.78 1.43 -2.73 | -0.01 0.00 0.04 | 0.00 0.00 | -1.41 -1.41", "Hf1 | 2.90 0.38 -1.75 | -0.15 -0.06 -0.01 | 0.00 0.00 | 2.76 2.77", "Hf2 | -0.23 -2.35 -1.26 | 0.10 0.14 0.01 | 0.01 0.00 | 2.78 2.77", "Hf3 | 0.27 -0.06 -3.97 | 0.03 -0.06 0.05 | 0.00 0.00 | 2.77 2.77", "O11 | -1.24 -3.82 -0.11 | -0.01 -0.01 0.01 | 0.00 0.00 | -1.40 -1.40"]}, "curves_in_HSE06": {"columns": "x | Q in u½Å | the cell's energy in eV above its own minimum, of Ta_Hf–H_i(+1) | of Ta_Hf–H_i(0). Brackets mark a point that the curve leaves out, as one charge's electrons are changing their state there or before it, and a dash one that wasn't obtained.", "points": ["-0.29 | -1.55 | 2.550 | 5.486", "-0.22 | -1.14 | 1.397 | 4.341", "-0.15 | -0.77 | 0.614 | 3.563", "-0.09 | -0.49 | 0.231 | 3.180", "0.00 | 0.00 | 0.000 | 2.929", "0.11 | 0.58 | 0.230 | 3.043", "0.22 | 1.17 | 0.666 | 3.123", "0.33 | 1.75 | 0.967 | 2.882", "0.44 | 2.33 | 1.055 | 2.381", "0.56 | 2.91 | 1.064 | 1.745", "0.67 | 3.50 | 1.107 | 1.101", "0.78 | 4.08 | 1.238 | 0.545", "0.89 | 4.66 | 1.492 | 0.152", "1.00 | 5.25 | 1.916 | 0.000", "1.11 | 5.82 | 2.579 | 0.190", "1.19 | 6.25 | 3.300 | 0.636", "1.27 | 6.67 | (4.301) | 1.443", "1.35 | 7.08 | (5.593) | 2.653"]}, "host_crystal": {"primitive_cell_Å": ["5.1136 0.0000 -0.0068", "0.0000 5.1816 0.0000", "-0.8647 0.0000 5.2237"], "supercell_matrix": [[-1, 2, -1], [1, 2, 1], [2, -1, -1]], "nearest_image_Å": 12.4, "means_over_directions_in_r²SCAN": {"optical_permittivity": 4.55, "static_permittivity": 17.6, "mean_longitudinal_optical_phonon_meV": 83}, "masses_of_one_band_and_valley_in_HSE06": {"electron": {"density_of_states": 1.6, "harmonic_mean": 1.3}, "hole": {"density_of_states": 3.1, "harmonic_mean": 2.7}}}, "notes_on_the_results": {"notes_with_values_in_HSE06_unless_they_name_another_method": ["This Ta_Hf–H_i(+1) lies 0.04 eV above the lowest that was found at that charge. The level between the two charges' lowest states is at 3.00 eV from the valence band's edge.", "Ta_Hf–H_i(+1) is never the lowest charge (a negative U), by at least 0.67 eV: +2 and 0 are equal at 3.67 eV from the valence band's edge.", "At the other charge's structure Ta_Hf–H_i(0) has a lower electronic state than the one whose values are given: by 0.46 eV in HSE06 (net spin 2 μB), 0.67 eV in DD-r²SCAN (net spin 2 μB) and 0.58 eV in HISS (net spin 2 μB).", "When the lowest Ta_Hf–H_i(+1) was given an electron, it relaxed to a state 2.17 eV above the lowest Ta_Hf–H_i(0).", "In HSE06 and HISS a curve has a hump between the minima, so the straight line is a poor path, and its barriers, phonon energies and cross-sections may be far off.", "In DD-r²SCAN the carrier changes its orbital on the defect between the minima. The curves keep to one orbital, so barriers beyond that change are less sure.", "In DD-r²SCAN and r²SCAN an atom moves by over 0.6 Å, so one straight vibration describes the change only roughly."]}, "run_times": ["HSE06 relaxation and search for lower electronic states in our DFT code, 4 runs (145 atoms): 30 to 276 s each on one H100.", "HSE06 in our DFT code: both charges' relaxations, the points of both curves, and the searches for lower electronic states (145 atoms): 412 s on one H100.", "HSE06 relaxation of the perfect supercell, and band edges in the primitive cell, in our DFT code (144 atoms): 19 s on one H200.", "HSE06 electron–phonon couplings with the band edges in our DFT code (145 atoms): 89 s on one H100.", "DD-r²SCAN in our DFT code: both charges' relaxations, the points of both curves, and the searches for lower electronic states (145 atoms): 476 s on one H100.", "DD-r²SCAN relaxation of the perfect supercell, and band edges in the primitive cell, in our DFT code (144 atoms): 17 s on one H200.", "HISS in our DFT code: both charges' relaxations, the points of both curves, and the searches for lower electronic states (145 atoms): 452 s on one H100.", "HISS relaxation of the perfect supercell, and band edges in the primitive cell, in our DFT code (144 atoms): 49 s on one H200.", "r²SCAN in our DFT code: both charges' relaxations, the points of both curves, and the searches for lower electronic states (145 atoms): 1,741 s on 32 vCPUs (AMD EPYC 9755).", "r²SCAN relaxation of the perfect supercell, and band edges in the primitive cell, in our DFT code (144 atoms): 20 s on 32 vCPUs (AMD EPYC)."]}